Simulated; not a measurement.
{"formula": "MgAs4", "space_group": "P4_12_12", "property": "Seebeck coefficient against doping and temperature", "of": {"carriers": "holes"}, "method": {"name": "Boltzmann equation at a constant relaxation time, on HSE06's bands with spin–orbit coupling, as our own script fitted them to its levels and r²SCAN's", "program": "The DFT code and BoltzTraP2 26.3.1", "known_error": "In our only tests with gaps over 1 eV in r²SCAN, on three oxides and TiCoSb, whose gaps reach 2.2 eV, it fell short of all 14 measured coefficients, typically by a third. Our checks add no k-points between the lines that a note describes, so a value can occasionally be off by several times what they show, above all where many bands cross near an edge, as in a supercell."}, "notes": ["Each mass is that of one parabolic band with as many holes and the same conductivity or Seebeck coefficient.", "The values without an axis are for grains of all orientations side by side.", "While one sign of carrier conducts, the coefficient depends on how the relaxation time changes with energy, and not on its length. The second set of values has scattering in proportion to the density of states, which in doped crystals missed measurements by more, nearly always falling short, and sometimes had the wrong sign.", "The highest power factor is sought among the dopings of 10¹⁷ to 10²¹ per cm³ that give the coefficient the carriers' own sign, and leave the Fermi level within 0.5 eV of the gap.", "Doping only moves the Fermi level in the static crystal's bands, which is crude at 10²¹ per cm³. Phonon drag and polarons are left out, and whether the crystal can be so doped or so heated isn't calculated.", "The remaining notes are on the crystal's structure and ground state.", "The gap in r²SCAN is typically 20 to 30% too narrow, by our tests."], "values": {"net_doping_per_cm3": [1e+18, 1e+19, 1e+20, 1e+21], "seebeck_coefficient_microvolt_per_K": {"300 K": [589, 394, 222, 82], "600 K": [705, 507, 313, 130], "900 K": [745, 550, 352, 159]}, "seebeck_coefficient_with_scattering_by_density_of_states_microvolt_per_K": {"300 K": [484, 288, 117, 54], "600 K": [612, 415, 228, 94], "900 K": [679, 486, 293, 125]}, "seebeck_coefficient_by_axis_microvolt_per_K": {"a": {"300 K": [596, 401, 228, 84], "600 K": [712, 514, 319, 135], "900 K": [752, 557, 359, 165]}, "c": {"300 K": [579, 384, 212, 78], "600 K": [694, 496, 302, null], "900 K": [null, null, null, null]}}, "conductivity_over_relaxation_time_1e18_per_ohm_m_s": {"300 K": [0.021, 0.21, 2.1, 21], "600 K": [0.02, 0.2, 2.0, 19], "900 K": [0.019, 0.19, 1.8, 17]}, "conductivity_over_relaxation_time_by_axis_1e18_per_ohm_m_s": {"a": {"300 K": [0.018, 0.18, 1.9, 20], "600 K": [0.019, 0.19, 1.9, 18], "900 K": [0.018, 0.18, 1.8, 17]}, "c": {"300 K": [0.026, 0.26, 2.6, 23], "600 K": [0.023, 0.23, 2.3, null], "900 K": [null, null, null, null]}}, "undoped_seebeck_coefficient_microvolt_per_K": {"900 K": null}, "undoped_seebeck_coefficient_with_scattering_by_density_of_states_microvolt_per_K": {"900 K": -342}, "undoped_seebeck_coefficient_by_axis_microvolt_per_K": {"a": {"900 K": -158}, "c": {"900 K": null}}, "undoped_conductivity_over_relaxation_time_1e18_per_ohm_m_s": {"900 K": 0.0014}, "undoped_conductivity_over_relaxation_time_by_axis_1e18_per_ohm_m_s": {"a": {"900 K": 0.0015}, "c": {"900 K": 0.0013}}, "undoped_carriers_of_each_sign_per_cm3": {"900 K": 3.4e+16}, "fermi_level_below_the_valence_band_top_eV": {"300 K": [-0.1, -0.04, 0.03, 0.15], "600 K": [-0.27, -0.15, -0.03, 0.13], "900 K": [-0.47, -0.29, -0.11, 0.1]}, "conductivity_mass_in_electron_masses": {"300 K": [1.4, 1.4, 1.3, 1.4], "600 K": [1.4, 1.4, 1.4, 1.5], "900 K": [1.5, 1.5, 1.5, 1.6]}, "seebeck_mass_in_electron_masses": {"300 K": [2.1, 2.1, 2.5, 2.9], "600 K": [2.6, 2.6, 2.6, 2.5], "900 K": [2.4, 2.4, 2.4, 2.2]}, "highest_power_factor_over_relaxation_time_1e10_W_per_m_K2_s": {"300 K": 16, "600 K": 34, "900 K": 44}, "doping_at_that_power_factor_per_cm3": {"300 K": 5e+20, "600 K": 7e+20, "900 K": 8e+20}, "seebeck_coefficient_at_that_power_factor_microvolt_per_K": {"300 K": 123, "600 K": 163, "900 K": 178}, "gap_of_these_bands_eV": 1.45}, "structure": {"cell": {"a": 5.435, "c": 15.895}, "sites": [["Mg", "4a", 0.1974, 0.1974, 0], ["As", "8b", 0.0205, 0.9007, 0.1251], ["As", "8b", 0.0692, 0.676, 0.7975]], "relaxed_in": "r²SCAN", "starting_structure": "a measured one from the Crystallography Open Database"}, "ground_state": {"method": "r²SCAN", "program": "dft", "energy_above_hull_meV_per_atom": 0, "magnetic_order": "none"}, "notes_on_the_results": {"notes": ["The bands are r²SCAN's, corrected by a fit to HSE06's own levels at 36 k-points. Near the edges the fit misses a point that is left out of it by about 4 meV, on average.", "The bands have a gap of 1.45 eV.", "The sums count the calculated bands' states within 1.2 eV of the band edges, with BoltzTraP2's limit on the Fermi function's argument (fd._FD_XMAX) set to 60. For the second set, our script finds the mean squared velocity at each energy in bins of 0.005 meV, on up to eight randomly shifted k-meshes.", "BoltzTraP2 interpolated the bands from 567 k-points that symmetry leaves distinct, and misses further points near the edges by about 2 meV. The crystal's lattice planes lie up to 15.9 Å apart, so each k-point near a band edge was put on a line of 16 across the zone, at right angles to those planes. As a check, the sums were repeated with lines of half as many, and with a Fourier series that is smoother from one line to the next, each time with other random shifts. That changes the given tables of Seebeck coefficients and conductivities by 5% or less, with a coefficient's size taken as at least 86 μV/K and at most 500. Any that it changes by over 5%, or doesn't give, is null, as is an axis's coefficient wherever its conductivity is. So is any mass or power factor that rests on one, or itself changes by over 10%, or whose best doping isn't settled.", "The undoped values hang on the gap, and the coefficient above all on the assumption that electrons and holes have the same relaxation time. At 900 K they hold only for a perfect crystal, since a real one's defects can outnumber so few carriers. At 300 and 600 K so few carriers cross the gap that they aren't given."]}, "run_times": {"this_property": ["r²SCAN+SOC single point with band energies, 8 runs (20 atoms, 18 k-points): from 20 s (bands at 6 k-points) to 58 s (bands at 35 k-points) on 16 vCPUs (AMD EPYC), summing to 5.5 min.", "Gaussian-process model of a hybrid's correction to the bands, 3 runs: 1 to 3 s each on 4 vCPUs (Intel Xeon), summing to 6 s.", "HSE06+SOC single point with band energies, 5 runs (20 atoms, 18 k-points, bands at 6 k-points, light settings): 5.3 to 7.7 min each on 16 vCPUs, summing to 31 min.", "r²SCAN+SOC single point with band energies, 8 runs (20 atoms, 18 k-points): from 82 s to 13 min (both of those: bands at 49 k-points) on 16 vCPUs (Intel Xeon), summing to 30 min.", "BoltzTraP2, band interpolation and Boltzmann transport, 3 runs (20 atoms, 40 bands): from 21 s (297 irreducible k-points) to 40 s (567 irreducible k-points) on 4 vCPUs, summing to 96 s.", "Together these used 18 vCPU-hours."]}}